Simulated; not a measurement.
{"formula": "HgBeSe2", "space_group": "Pna2_1", "property": "point defect", "of": {"defect": "Li on Hg's site"}, "method": {"name": "r²SCAN supercell at one k-point, searched from several starting structures in PBEsol, corrected for its size, and set against HSE06's band edges", "program": "VASP 6.6.1, with our DFT code for the band edges and the permittivity, and pydefect 0.10.1 for the correction", "known_error": "Twenty-four acceptors' levels were 0.26 eV from measured ones on average, and mostly too deep; formation energies were 0.5 eV off for Schottky and Frenkel pairs, nearly all in halides, and a like calculation of neutral oxygen vacancies was 0.8 eV off."}, "notes": ["Charges from +1 to −1 were calculated, in a supercell of 48 atoms whose images lie 9.5 Å apart. There, at one mean-value k-point, away from Γ, VASP relaxed ten defect structures with PBEsol, and then, with r²SCAN, the best at each charge that the defect held. A relaxation stops, often at its first step in the second functional, once it is predicted to gain under 4 meV more in the first or 8 meV in the second, and that gain is counted. One that runs out of steps may have up to 50 meV left. The size correction (after Kumagai and Oba) uses a static permittivity of 13.3 to 14.6 by axis.", "This Li has no valence electron left to give once the defect's charge is −1, so at +1 the further holes are on the host's atoms. Only the nearest neighbours are listed, so longer bonds may be left out.", "The remaining notes are on the crystal's structure and ground state.", "The gap in r²SCAN is typically 20 to 30% too narrow, by our tests.", "With spin–orbit coupling a gap in r²SCAN is usually too narrow, so it needn't be nearer the real one than the gap without."], "caution": "Some of these results are doubtful; see the notes after them.", "structure": {"cell": {"a": 6.797, "b": 8.027, "c": 6.567}, "sites": [["Hg", "4a", 0.0879, 0.1249, 0], ["Be", "4a", 0.0712, 0.6256, 0.0068], ["Se", "4a", 0.0536, 0.5962, 0.6653], ["Se", "4a", 0.1103, 0.1527, 0.5978]], "relaxed_in": "r²SCAN", "starting_structure": "a calculated one from the Alexandria database"}, "values": {"host_band_gap_eV": 1.92, "stable_charges": [-1], "further_charges_may_be_stable": true, "transition_levels": [], "formation_energy_with_fermi_level_at_valence_band_top_eV": {"-1": 0.85}, "formation_energy_with_fermi_level_in_mid_gap_eV": -0.11, "growth_for_these_energies": {"favours_the_defect": "most", "chemical_potentials_from_elements_at_0_K_eV": {"Li": -2.14, "Hg": -0.52}, "in_equilibrium_with": ["the phases into which the crystal would decompose, in its place", "elemental Se", "solid HgSe from the Materials Project", "solid Li₂Se from the Materials Project"]}}, "ground_state": {"method": "r²SCAN", "program": "our DFT code", "energy_above_hull_meV_per_atom": 30, "magnetic_order": "none"}, "notes_on_the_results": {"notes": ["Aligned by the mean electrostatic potential, HSE06's valence-band top lies 0.29 eV below r²SCAN's, and its conduction-band bottom 0.18 eV above r²SCAN's, whose gap is 1.45 eV with the supercell's settings. These values leave out spin–orbit coupling, which narrows the ground state's gap by 0.10 eV. Unless it is said below, a deep level stays put while those edges move, so its depth changes by that edge's shift.", "At a charge of −1, it has 4 Se at 2.54 to 2.57 Å, where Hg had 4 Se at 2.66 to 2.68 Å. At a charge of +1, it has 4 Se at 2.48 to 2.63 Å, where Hg had 4 Se at 2.66 to 2.68 Å, and one Se atom has moved 1.0 Å off its site, and two Se have formed a bond of 2.42 Å.", "These energies put the crystal 30 meV per atom above its competing phases of other formulas, so it is taken as level with them, which narrows the chemical potentials' range or fixes them.", "At a charge of +1, but for the move of the valence-band top to HSE06's, holes are bound hardly more deeply than in the perfect crystal, if at all, and may lie on the host. So that charge isn't counted. Whether a charge more positive than −1 is stable isn't known, since that turns on an energy that this method can't give.", "These numbers aren't settled, and are only for information. With the Fermi level at the valence-band top, the formation energy came out at 0.56 eV at a charge of +1. Counted from the valence-band top, the runs put the level (+1/−1) at 0.14 eV.", "With the Fermi level less than 1.07 eV below the conduction-band bottom its energy is below zero, so it would form until it had pushed the Fermi level back."]}, "run_times": {"this_property": ["Our DFT code, r²SCAN single point (16 atoms, 36 k-points): 16 s on 4 vCPUs (AMD EPYC).", "Our DFT code, HSE06 single point (16 atoms, 54 k-points): 5.3 min on 16 vCPUs (Intel Xeon).", "Our DFT code, r²SCAN single point with band energies (16 atoms, 54 k-points, bands at 4 k-points): 27 s on 4 vCPUs (AMD EPYC).", "Our DFT code, r²SCAN DFPT Γ-point phonons, permittivity and Born charges with their ground state (16 atoms, 72 k-points, further k-points of its own for the field's response): 3.0 min on 16 vCPUs (AMD EPYC).", "pydefect, finite-size charge corrections, 12 runs: 2 to 3 s each on 4 vCPUs (AMD EPYC), summing to 30 s.", "Its runs, timed or not, include those on the perfect crystal, and any on an element, but not those behind its hull of competing phases."]}}